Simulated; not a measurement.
{"material": "amorphous SiO₂/largely crystalline HfO₂ with an oxide layer of 50% Ca and 50% V", "family": "dipole layers between amorphous silica and largely crystalline hafnia", "design": {"dopant": "V", "codopant": "Ca", "share": 50}, "added_cations_1e14_per_cm2": {"Ca": 3.63, "V": 3.63}, "method": "Learned potentials made this structure. NEP89 quenched the two films, and PET-MAD relaxed them, and then, with every mass set to 25 u, melted the middle of the stack at 5000 K, held it at 3200 K for 4.5 ps, cooled it to 1400 K in 9 ps and then to 100 K, and relaxed it. r²SCAN at 500 eV (PAW, Γ point, dipole correction) then relaxed it for up to 12 steps, towards 0.12 eV/Å. Atoms tagged 0 stayed where the potentials put them, and those tagged 2 moved as one body. The undoped stacks' and crystalline oxides' values were calculated beforehand in the DFT code, with the same PAW files. A threshold shift is the vacuum step of a blank, which is the same stack with a layer of HfO₂, less this stack's.", "check_against_measurements": "This method missed its check: for six elements, differences between mean shifts were 0.32 V off, where 0.25 was allowed and predicting no change gives 0.44. That supports a large change's direction, and not its size. The other quantities are unchecked. No measured shift was compared for Ca. No measured shift was compared for V.", "limits": "There is no silicon channel, gate metal or fixed charge, and the layer was put at the interface by hand. The potentials have no explicit long-range electrostatics. PET-MAD's energies favour large dipoles more than r²SCAN's do, so it probably exaggerates differences between layers. The slab's free faces can set its gap. The melt's height is fixed by an assumed volume for each oxide, which the added thickness mostly repeats.", "note": "This is one small glass. Its step scatters from glass to glass by 0.6 to 1.2 V, depending on the layer, so only the mean of many is a prediction. A state's shares are as the DFT code divides it among the atoms, and another division would give other shares.", "zero_of_the_shifts": "The blank only adds HfO₂ to HfO₂, which should shift nothing, yet its vacuum step lies 0.26 ± 0.05 V from that of the stack with no layer, for an unknown cause. So the zero of these shifts is unsure by about that much, and those from the blank were mostly more negative than the measured ones.", "threshold_shift_of_all_cells_V": {"mean": -0.454, "standard_error": 0.074, "cells": 126, "mean_from_the_stack_with_no_layer": -0.197}, "r2SCAN": {"vacuum_step_hafnia_less_silica_eV": -0.734, "slab_gap_eV": 2.581, "highest_filled_state_shares": {"O": 0.94, "Si": 0.02, "Hf": 0.0, "Ca": 0.03, "V": 0.0}, "lowest_empty_state_shares": {"O": 0.27, "Si": 0.01, "Hf": 0.02, "Ca": 0.01, "V": 0.7}, "threshold_shift_V": -0.273, "largest_force_left_eV_per_angstrom": 0.12, "dopants": {"Ca": {"effective_coordination_number": 5.31, "oxygen_bond_angstrom": 2.39, "share_of_its_oxygens_on_Si": 0.21, "share_of_its_oxygens_on_Hf": 0.53}, "V": {"effective_coordination_number": 3.78, "oxygen_bond_angstrom": 1.717, "share_of_its_oxygens_on_Si": 0.24, "share_of_its_oxygens_on_Hf": 0.47}}, "Si_O_Si_bridges": 45, "oxygens_on_one_Si": 6, "O_O_bonds": 0}, "structure_from_the_learned_potentials": {"cell_angstrom": [10.5, 10.5, 29.0], "elements": "O Si O Si O O O O O O Si O Si O O O O Si O Si O O O Si O O Si O O O O Si Si Si O O Si O Si O O O O O O O Si Si Si O Si O Si Si O Si O O O O Si O Si Si O O O O O O Si O O Hf O O Hf Hf Hf Hf O Hf O O Hf O Hf Hf Hf Hf O Hf O O O Hf O O Hf Hf O O O O O O O O O O O Hf Hf O O O O O Hf O Hf Hf O Hf Hf O O O Hf O O O O O O O Hf O O O O O O O O O O O O O Ca O Ca V O O V O O O O V Ca V O Ca", "tags": "0111001110100100101001000110011000001110001100011101000001111011111110112112122221121222211112211221122221221212112122212112111222211211111212111111111111111111111111", "positions_angstrom": [[3.092, 1.121, 7.452], [10.289, 4.334, 12.998], [5.175, 5.797, 9.821], [5.977, 9.061, 10.702], [2.183, 6.984, 5.661], [3.866, 6.94, 7.702], [1.672, 2.238, 9.473], [0.544, 6.456, 10.535], [2.911, 10.099, 11.933], [9.058, 6.115, 8.37], [3.057, 9.518, 10.433], [5.565, 9.463, 7.294], [1.804, 0.98, 8.418], [10.428, 4.322, 9.044], [3.583, 2.873, 5.638], [0.832, 9.074, 6.3], [5.879, 0.898, 13.788], [8.568, 6.41, 6.86], [2.067, 10.186, 9.352], [7.041, 9.083, 7.856], [3.903, 4.361, 7.935], [8.669, 4.357, 12.709], [1.005, 6.893, 7.973], [4.42, 4.039, 6.421], [9.868, 6.897, 5.971], [5.592, 7.685, 11.478], [5.411, 2.23, 12.999], [9.535, 0.22, 5.292], [8.294, 2.97, 7.921], [7.898, 4.214, 10.229], [4.619, 9.675, 10.051], [8.001, 0.454, 5.824], [0.483, 0.132, 6.026], [3.167, 1.306, 5.847], [6.786, 10.088, 5.086], [8.024, 4.979, 6.237], [0.694, 2.542, 10.747], [6.218, 5.314, 12.159], [7.358, 4.161, 11.763], [7.524, 7.674, 7.102], [7.779, 2.079, 5.646], [0.487, 0.898, 7.473], [7.012, 8.895, 9.458], [0.626, 3.93, 11.649], [7.997, 10.326, 7.354], [5.934, 3.531, 6.628], [3.774, 6.914, 6.057], [9.023, 3.464, 9.298], [2.691, 1.064, 12.531], [2.62, 7.991, 10.507], [7.532, 3.424, 6.57], [3.46, 6.052, 11.88], [3.947, 5.738, 8.808], [5.308, 9.598, 5.697], [4.627, 8.132, 5.346], [0.841, 7.464, 6.449], [4.285, 0.281, 5.28], [9.664, 2.256, 10.218], [6.635, 9.917, 11.887], [7.6, 9.274, 14.372], [6.346, 9.835, 13.52], [4.343, 5.45, 5.593], [0.081, 5.968, 9.0], [5.049, 6.18, 11.398], [6.553, 2.769, 11.983], [10.225, 0.447, 14.414], [1.263, 1.556, 11.924], [2.574, 5.504, 9.606], [0.128, 7.943, 15.807], [1.712, 0.873, 5.215], [2.195, 6.491, 10.816], [3.986, 2.008, 12.227], [3.623, 3.112, 21.907], [6.469, 8.334, 18.561], [2.509, 3.12, 18.312], [8.824, 8.359, 23.861], [1.284, 8.53, 18.321], [10.121, 3.108, 23.49], [2.209, 8.36, 22.389], [4.873, 3.108, 23.491], [6.344, 10.108, 22.099], [6.388, 1.365, 18.588], [4.974, 1.333, 20.079], [8.873, 6.607, 21.904], [9.116, 10.119, 19.712], [8.824, 1.361, 23.861], [10.12, 6.607, 23.489], [10.122, 10.107, 23.49], [7.458, 1.358, 22.386], [1.239, 4.849, 18.465], [4.996, 8.307, 19.97], [3.856, 3.112, 19.827], [0.574, 5.186, 16.36], [8.873, 10.107, 21.904], [3.575, 8.361, 23.865], [6.511, 4.8, 18.627], [0.029, 10.119, 17.997], [3.574, 4.865, 23.865], [2.208, 4.861, 22.39], [3.897, 6.506, 19.838], [5.869, 1.536, 16.514], [0.765, 4.858, 23.912], [3.574, 1.361, 23.864], [8.824, 4.86, 23.862], [1.096, 6.61, 22.1], [5.239, 3.29, 14.23], [8.874, 3.108, 21.903], [6.017, 8.357, 23.909], [10.264, 1.348, 19.911], [6.346, 3.108, 22.101], [10.486, 3.185, 18.158], [4.872, 10.107, 23.49], [1.244, 1.444, 18.491], [7.75, 8.414, 20.238], [6.016, 1.358, 23.912], [5.289, 10.127, 18.277], [1.095, 3.108, 22.102], [1.095, 10.11, 22.101], [7.459, 4.858, 22.386], [7.722, 1.315, 20.202], [2.208, 1.36, 22.39], [9.256, 6.704, 19.78], [10.292, 8.501, 19.941], [7.458, 8.359, 22.386], [3.86, 10.12, 19.775], [7.86, 3.074, 18.248], [2.92, 6.147, 18.042], [3.623, 10.109, 21.906], [4.872, 6.607, 23.49], [6.344, 6.608, 22.099], [3.624, 6.611, 21.905], [10.263, 4.881, 19.95], [7.816, 10.009, 18.103], [0.766, 8.358, 23.913], [1.021, 1.654, 16.326], [2.449, 1.377, 20.254], [9.158, 3.121, 19.795], [7.749, 4.794, 20.248], [2.452, 4.9, 20.244], [0.766, 1.358, 23.914], [7.842, 6.632, 18.333], [6.016, 4.857, 23.912], [5.036, 4.866, 20.148], [2.576, 10.354, 18.211], [2.882, 8.292, 16.709], [0.342, 6.732, 18.391], [2.465, 1.058, 14.145], [5.306, 6.472, 18.257], [5.593, 8.143, 16.61], [7.834, 2.577, 15.062], [9.128, 3.847, 16.364], [4.246, 6.218, 15.419], [4.379, 10.086, 15.964], [4.083, 7.044, 16.793], [8.733, 6.051, 15.375], [5.335, 3.134, 18.448], [0.81, 1.615, 14.689], [0.281, 5.766, 13.597], [0.093, 3.208, 14.17], [5.102, 8.959, 14.031], [2.468, 8.332, 20.018], [6.331, 2.947, 15.607], [6.43, 7.164, 14.734], [10.374, 6.354, 15.303], [6.574, 4.432, 16.454], [9.103, 9.728, 15.975]]}, "structure_after_r2SCAN": {"cell_angstrom": [10.5, 10.5, 29.0], "elements": "O Si O Si O O O O O O Si O Si O O O O Si O Si O O O Si O O Si O O O O Si Si Si O O Si O Si O O O O O O O Si Si Si O Si O Si Si O Si O O O O Si O Si Si O O O O O O Si O O Hf O O Hf Hf Hf Hf O Hf O O Hf O Hf Hf Hf Hf O Hf O O O Hf O O Hf Hf O O O O O O O O O O O Hf Hf O O O O O Hf O Hf Hf O Hf Hf O O O Hf O O O O O O O Hf O O O O O O O O O O O O O Ca O Ca V O O V O O O O V Ca V O Ca", "tags": "0111001110100100101001000110011000001110001100011101000001111011111110112112122221121222211112211221122221221212112122212112111222211211111212111111111111111111111111", "positions_angstrom": [[3.092, 1.121, 7.452], [10.206, 4.398, 12.926], [5.173, 5.835, 9.81], [5.93, 9.091, 10.693], [2.183, 6.984, 5.661], [3.866, 6.94, 7.702], [1.655, 2.222, 9.488], [0.537, 6.458, 10.525], [2.763, 10.093, 11.893], [9.058, 6.115, 8.37], [3.008, 9.509, 10.413], [5.565, 9.463, 7.294], [1.804, 0.98, 8.418], [10.424, 4.324, 9.029], [3.583, 2.873, 5.638], [0.832, 9.074, 6.3], [5.727, 1.001, 13.724], [8.568, 6.41, 6.86], [2.036, 10.159, 9.308], [7.041, 9.083, 7.856], [3.903, 4.361, 7.935], [8.597, 4.308, 12.637], [1.005, 6.893, 7.973], [4.42, 4.039, 6.421], [9.868, 6.897, 5.971], [5.556, 7.715, 11.476], [5.258, 2.292, 12.886], [9.535, 0.22, 5.292], [8.294, 2.97, 7.921], [7.851, 4.237, 10.176], [4.569, 9.698, 10.046], [8.001, 0.454, 5.824], [0.483, 0.132, 6.026], [3.167, 1.306, 5.847], [6.786, 10.088, 5.086], [8.024, 4.979, 6.237], [0.652, 2.57, 10.737], [6.193, 5.341, 12.123], [7.286, 4.167, 11.702], [7.524, 7.674, 7.102], [7.779, 2.079, 5.646], [0.487, 0.898, 7.473], [6.978, 8.905, 9.458], [0.591, 3.981, 11.606], [7.997, 10.326, 7.354], [5.934, 3.531, 6.628], [3.774, 6.914, 6.057], [9.003, 3.485, 9.29], [2.577, 1.053, 12.509], [2.619, 7.972, 10.466], [7.532, 3.424, 6.57], [3.441, 6.054, 11.867], [3.947, 5.738, 8.808], [5.308, 9.598, 5.697], [4.627, 8.132, 5.346], [0.841, 7.464, 6.449], [4.285, 0.281, 5.28], [9.628, 2.279, 10.21], [6.55, 9.986, 11.862], [7.311, 9.337, 14.386], [6.126, 9.921, 13.468], [4.343, 5.45, 5.593], [0.08, 5.972, 8.996], [5.025, 6.209, 11.386], [6.422, 2.802, 11.877], [10.025, 0.587, 14.331], [1.147, 1.588, 11.948], [2.571, 5.491, 9.597], [-0.235, 8.123, 15.639], [1.712, 0.873, 5.215], [2.185, 6.482, 10.804], [3.849, 1.99, 12.116], [3.119, 3.351, 21.791], [5.979, 8.587, 18.449], [2.031, 3.356, 18.217], [8.32, 8.597, 23.745], [0.805, 8.754, 18.254], [9.617, 3.346, 23.374], [1.705, 8.598, 22.273], [4.369, 3.346, 23.375], [5.84, 10.346, 21.983], [5.9, 1.601, 18.47], [4.495, 1.574, 19.956], [8.369, 6.845, 21.788], [8.626, 10.355, 19.604], [8.319, 1.599, 23.745], [9.616, 6.846, 23.373], [9.618, 10.345, 23.374], [6.954, 1.596, 22.27], [0.763, 5.077, 18.364], [4.517, 8.551, 19.859], [3.38, 3.355, 19.718], [0.152, 5.404, 16.248], [8.369, 10.345, 21.788], [3.071, 8.599, 23.749], [6.016, 5.037, 18.514], [-0.457, 10.343, 17.889], [3.07, 5.103, 23.749], [1.704, 5.099, 22.274], [3.409, 6.748, 19.736], [5.412, 1.79, 16.387], [0.261, 5.096, 23.796], [3.07, 1.6, 23.748], [8.32, 5.098, 23.746], [0.592, 6.848, 21.984], [4.977, 3.423, 14.032], [8.37, 3.347, 21.787], [5.513, 8.596, 23.793], [9.776, 1.577, 19.811], [5.842, 3.346, 21.985], [10.016, 3.386, 18.026], [4.368, 10.346, 23.374], [0.781, 1.667, 18.417], [7.263, 8.647, 20.112], [5.512, 1.596, 23.796], [4.795, 10.368, 18.149], [0.591, 3.347, 21.986], [0.591, 10.348, 21.985], [6.955, 5.096, 22.27], [7.231, 1.558, 20.077], [1.704, 1.598, 22.274], [8.762, 6.931, 19.659], [9.809, 8.737, 19.832], [6.954, 8.597, 22.27], [3.386, 10.353, 19.677], [7.376, 3.313, 18.117], [2.437, 6.39, 17.936], [3.119, 10.348, 21.79], [4.368, 6.846, 23.374], [5.84, 6.846, 21.983], [3.12, 6.849, 21.789], [9.769, 5.1, 19.82], [7.332, 10.255, 17.986], [0.262, 8.597, 23.797], [0.815, 1.781, 16.24], [1.97, 1.622, 20.146], [8.666, 3.344, 19.676], [7.261, 5.037, 20.119], [1.962, 5.147, 20.129], [0.262, 1.596, 23.798], [7.366, 6.868, 18.187], [5.512, 5.095, 23.796], [4.555, 5.102, 20.036], [2.071, 10.546, 18.159], [2.435, 8.532, 16.599], [-0.152, 6.96, 18.281], [2.35, 1.049, 14.127], [4.82, 6.716, 18.159], [5.124, 8.356, 16.503], [7.47, 2.792, 15.027], [8.707, 4.121, 16.28], [3.785, 6.427, 15.329], [3.963, 10.277, 15.784], [3.611, 7.273, 16.691], [8.385, 6.227, 15.127], [4.845, 3.377, 18.315], [0.664, 1.702, 14.607], [0.083, 5.879, 13.481], [0.016, 3.309, 14.113], [4.824, 9.097, 13.895], [1.985, 8.545, 19.936], [5.944, 3.184, 15.511], [6.092, 7.278, 14.764], [10.027, 6.543, 15.123], [6.132, 4.713, 16.305], [8.786, 9.924, 15.895]]}, "run_times": ["melt and quench of 2 cells with the learned potential PET-MAD, 64 runs (166 atoms): 2,355 to 5,177 s each on 4 vCPUs (AMD EPYC, Intel Xeon).", "r²SCAN relaxation, 128 runs (166 atoms): 123 to 894 s each on 16 vCPUs (AMD EPYC, Intel Xeon).", "HSE06 single point, 4 runs (166 atoms): 862 to 1,132 s each on 16 vCPUs (Intel Xeon)."]}